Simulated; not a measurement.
{"formula": "Cs3WH7", "space_group": "Fmm2", "property": "effective masses", "method": {"name": "r²SCAN without spin–orbit coupling or phonons, as the bare bands' conductivity masses, averaged over each edge's carriers at 300 K", "program": "The DFT code and BoltzTraP2 26.3.1", "known_error": "We have no test on magnets or on bands as narrow as its holes', whose masses depend strongly on the functional, and whose real carriers often hop as small polarons."}, "notes": ["A carrier's mass is the harmonic mean over directions.", "The distance to the next band is the least at one k-point, among the states within 0.1 eV of the edge.", "Spin–orbit coupling on its heavy atoms can change the masses markedly.", "The moments are held in their order, which a real crystal may have lost at 300 K. Another order, even of nearly the same energy, can halve or double a heavy mass.", "Values are capped at 50 mₑ. A heavier mass is only rough, and the interpolation's noise can make it far too light.", "The remaining notes are on the crystal's structure and ground state.", "The magnetic orders were compared without spin–orbit coupling, which is strong on W, and can change which is lowest.", "r²SCAN can choose the wrong magnetic order, or give one to a crystal that really has none."], "caution": "The crystal's structure or ground state is in some doubt; see the notes after the results.", "values": {"electron_mass_mₑ": 1.1, "electron_masses_by_direction_mₑ": {"along c": 1.0, "along b": 1.1, "along a": 1.4}, "electron_density_of_states_mass_mₑ": 1.1, "effective_density_of_conduction_states_at_300_K_per_cm3": 2.9e+19, "distance_to_the_next_conduction_band_of_its_spin_eV": 0.32, "hole_mass_mₑ": 18, "hole_masses_by_direction_mₑ": {"along b": 12, "along c": 12, "along a": "over 50"}, "hole_density_of_states_mass_mₑ": 12, "effective_density_of_valence_states_at_300_K_per_cm3": 1.1e+21, "distance_to_the_next_valence_band_of_its_spin_eV": 0.0}, "structure": {"cell": {"a": 9.344, "b": 9.833, "c": 9.101}, "sites": [["Cs", "4a", 0, 0, 0], ["Cs", "8b", 0.25, 0.25, 0.2349], ["W", "4a", 0, 0, 0.4792], ["H", "4a", 0, 0, 0.6784], ["H", "8c", 0, 0.1894, 0.4789], ["H", "8d", 0.1092, 0, 0.3191], ["H", "8d", 0.1849, 0, 0.5358]], "relaxed_in": "r²SCAN", "starting_structure": "a calculated one from the Alexandria database"}, "ground_state": {"method": "r²SCAN", "program": "dft", "energy_above_hull_meV_per_atom": 57, "magnetic_order": "antiferromagnetic"}, "notes_on_the_results": {"notes": ["Holes: 12.2 mₑ along b, 12.5 along c and 350 along a, with a harmonic mean of 18.2. Their density-of-states mass, with all bands and valleys, is 12.3 mₑ. At the edge's own wavevector, the next band of its spin lies 0.11 eV lower. Among the states within 0.1 eV of the edge, that vertical distance falls to zero.", "The magnetic cell is twice as large as the crystal's primitive cell. That folds the bands, so the next band can be the same one, brought from another wavevector.", "The remaining notes are on the crystal's structure and ground state.", "Without a U, the gap in r²SCAN of a compound with moments on an open d shell can be several times too narrow."]}, "run_times": {"this_property": ["r²SCAN single point with band energies, 5 runs (22 atoms, 96 k-points, spin-polarised): from 13 s (bands at 32 k-points) to 84 s (bands at 320 k-points) on 16 vCPUs, summing to 3.8 min.", "BoltzTraP2, band interpolation and Boltzmann transport (22 atoms, 8 bands, 270 irreducible k-points): 4 s on 4 vCPUs (Intel Xeon).", "Together these used 61 vCPU-minutes."]}}